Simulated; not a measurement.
{"material": "amorphous SiO₂/largely crystalline HfO₂ with an oxide layer of 75% Tc and 25% Be", "family": "dipole layers between amorphous silica and largely crystalline hafnia", "design": {"dopant": "Be", "codopant": "Tc", "share": 75}, "added_cations_1e14_per_cm2": {"Be": 1.81, "Tc": 5.44}, "method": "Learned potentials made this structure. NEP89 quenched the two films, and PET-MAD relaxed them, and then, with every mass set to 25 u, melted the middle of the stack at 5000 K, held it at 3200 K for 4.5 ps, cooled it to 1400 K in 9 ps and then to 100 K, and relaxed it. r²SCAN at 500 eV (PAW, Γ point, dipole correction) then relaxed it for up to 12 steps, towards 0.12 eV/Å. Atoms tagged 0 stayed where the potentials put them, and those tagged 2 moved as one body. The undoped stacks' and crystalline oxides' values were calculated beforehand in the DFT code, with the same PAW files. A threshold shift is the vacuum step of a blank, which is the same stack with a layer of HfO₂, less this stack's. In trials with Tc alone, no chain of bonds joined the silica to the hafnia in 8 of 11 cells. The shift of such a cell is that of two separate faces with the oxide between them, and not of a bonded gate stack.", "check_against_measurements": "This method missed its check: for six elements, differences between mean shifts were 0.32 V off, where 0.25 was allowed and predicting no change gives 0.44. That supports a large change's direction, and not its size. The other quantities are unchecked. No measured shift was compared for Be. No measured shift was compared for Tc.", "limits": "There is no silicon channel, gate metal or fixed charge, and the layer was put at the interface by hand. The potentials have no explicit long-range electrostatics. PET-MAD's energies favour large dipoles more than r²SCAN's do, so it probably exaggerates differences between layers. The slab's free faces can set its gap. The melt's height is fixed by an assumed volume for each oxide, which the added thickness mostly repeats.", "note": "This is one small glass. Its step scatters from glass to glass by 0.6 to 1.2 V, depending on the layer, so only the mean of many is a prediction. A state's shares are as the DFT code divides it among the atoms, and another division would give other shares.", "zero_of_the_shifts": "The blank only adds HfO₂ to HfO₂, which should shift nothing, yet its vacuum step lies 0.26 ± 0.05 V from that of the stack with no layer, for an unknown cause. So the zero of these shifts is unsure by about that much, and those from the blank were mostly more negative than the measured ones.", "r2SCAN": {"vacuum_step_hafnia_less_silica_eV": -1.86, "slab_gap_eV": 1.969, "highest_filled_state_shares": {"O": 0.94, "Si": 0.0, "Hf": 0.06, "Tc": 0.0, "Be": 0.0}, "lowest_empty_state_shares": {"O": 0.49, "Si": 0.0, "Hf": 0.02, "Tc": 0.48, "Be": 0.01}, "threshold_shift_V": 0.465, "largest_force_left_eV_per_angstrom": 0.151, "dopants": {"Be": {"effective_coordination_number": 3.68, "oxygen_bond_angstrom": 1.622, "share_of_its_oxygens_on_Si": 0.0, "share_of_its_oxygens_on_Hf": 0.5}, "Tc": {"effective_coordination_number": 3.86, "oxygen_bond_angstrom": 1.71, "share_of_its_oxygens_on_Si": 0.0, "share_of_its_oxygens_on_Hf": 0.33}}, "Si_O_Si_bridges": 48, "oxygens_on_one_Si": 0, "O_O_bonds": 0}, "structure_from_the_learned_potentials": {"cell_angstrom": [10.5, 10.5, 31.0], "elements": "O O Si O Si O O O O O Si Si O O O O O O O Si O O Si O O O O O Si O O O O Si O Si O Si O O Si O O O Si O O O Si O Si Si Si Si Si O O O O O O O O O Si Si Si Si O Si O Si O O O Hf O O O O O O O Hf Hf O O O O O Hf Hf O O O O O O Hf Hf O O Hf O Hf O O Hf Hf O Hf Hf O O Hf O Hf O O Hf O O O O O O Hf O Hf O O Hf O O O Hf O Hf Hf O O Hf Hf O Tc O O O O O O O O O Be Tc Tc O O O Tc O O O O O O O Tc Tc O Be O O O", "tags": "1110110010000111110001001100101010111010100110110100000000110000011111112122121211122221112122111121111112211221122212222121222211221112112221121111111111111111111111111111111", "positions_angstrom": [[2.105, 3.468, 11.746], [10.22, 4.718, 9.418], [2.028, 0.6, 9.384], [2.556, 7.418, 8.604], [1.297, 2.073, 11.744], [7.731, 1.709, 12.863], [2.048, 0.667, 7.777], [3.734, 3.728, 5.843], [1.581, 9.575, 9.723], [0.396, 8.59, 7.559], [4.088, 7.032, 8.254], [5.14, 9.681, 6.724], [4.251, 5.845, 7.166], [2.328, 0.988, 12.393], [4.116, 9.643, 11.604], [8.48, 4.052, 12.208], [0.132, 7.39, 9.771], [0.772, 5.709, 11.592], [7.866, 5.01, 7.454], [4.957, 4.532, 6.528], [5.914, 10.472, 7.926], [8.29, 10.458, 9.127], [1.022, 4.642, 8.417], [4.654, 8.32, 7.464], [6.611, 1.379, 10.462], [6.255, 8.908, 10.019], [7.579, 8.41, 7.755], [7.849, 2.363, 8.194], [8.941, 2.51, 12.12], [9.134, 9.117, 5.682], [10.445, 2.217, 12.639], [1.551, 3.405, 7.505], [7.264, 4.198, 9.813], [1.189, 8.236, 8.907], [6.581, 9.962, 12.357], [10.146, 6.02, 10.449], [5.372, 7.537, 12.067], [7.139, 3.821, 8.274], [3.479, 5.685, 11.679], [9.204, 5.132, 5.311], [2.15, 4.954, 11.144], [6.347, 9.361, 5.649], [3.873, 10.435, 6.051], [2.227, 4.898, 9.496], [5.6, 9.004, 11.501], [7.524, 7.031, 5.568], [6.11, 5.235, 11.707], [1.031, 1.609, 10.187], [2.306, 0.413, 6.193], [3.479, 1.003, 10.02], [7.704, 5.474, 5.906], [7.001, 9.549, 8.749], [0.225, 5.644, 5.699], [2.143, 3.384, 5.963], [7.676, 8.526, 6.129], [5.615, 3.677, 7.744], [6.231, 4.824, 5.499], [2.024, 1.841, 5.46], [4.852, 6.56, 9.62], [9.043, 2.08, 10.565], [0.423, 7.21, 5.243], [0.58, 5.734, 7.293], [1.295, 9.807, 5.528], [1.266, 4.502, 5.134], [0.193, 8.676, 5.968], [4.926, 6.232, 11.23], [7.603, 4.948, 11.187], [7.966, 1.481, 9.552], [8.606, 6.21, 10.916], [6.482, 1.059, 12.066], [4.944, 1.532, 12.339], [3.729, 0.709, 11.616], [9.202, 6.737, 24.031], [9.908, 3.913, 17.323], [7.452, 9.49, 25.805], [5.704, 8.201, 25.425], [3.831, 0.115, 22.137], [2.206, 4.217, 23.841], [4.302, 7.229, 18.498], [3.956, 1.807, 25.864], [5.458, 5.348, 20.177], [8.604, 8.877, 16.446], [5.69, 10.473, 20.25], [9.208, 2.958, 25.429], [0.453, 0.373, 24.33], [5.71, 4.209, 23.844], [0.458, 1.807, 25.858], [5.766, 2.52, 20.11], [7.45, 2.731, 21.874], [7.543, 5.203, 22.195], [9.202, 8.202, 25.423], [9.101, 9.025, 21.777], [3.949, 9.491, 25.799], [7.453, 7.049, 25.852], [0.405, 8.665, 18.135], [1.953, 10.24, 20.008], [3.874, 5.378, 22.218], [7.352, 8.091, 21.768], [7.454, 5.618, 24.325], [7.42, 1.299, 20.357], [7.441, 2.906, 16.199], [0.433, 2.804, 21.971], [5.784, 9.217, 21.795], [9.312, 6.933, 14.546], [2.214, 9.185, 21.733], [3.951, 7.051, 25.851], [3.954, 4.246, 25.797], [2.237, 3.846, 21.768], [0.463, 1.335, 20.512], [0.449, 9.492, 25.796], [3.952, 5.62, 24.325], [8.973, 8.79, 18.549], [0.759, 8.733, 15.453], [7.458, 1.805, 25.866], [3.954, 0.373, 24.337], [0.455, 4.248, 25.792], [3.842, 6.387, 20.411], [5.708, 9.46, 23.846], [2.204, 6.74, 24.027], [5.708, 2.955, 25.432], [2.206, 1.487, 24.043], [0.958, 1.284, 18.121], [5.703, 6.734, 24.035], [0.473, 0.094, 22.133], [2.201, 9.463, 23.841], [9.206, 4.212, 23.842], [2.207, 2.959, 25.427], [5.707, 1.484, 24.05], [4.116, 1.426, 20.511], [2.236, 2.319, 20.327], [9.204, 1.488, 24.045], [7.455, 0.37, 24.338], [0.406, 5.329, 22.217], [0.49, 8.036, 22.056], [9.368, 7.638, 20.137], [2.203, 8.203, 25.42], [2.148, 5.229, 20.253], [5.82, 4.082, 21.657], [0.453, 5.622, 24.319], [7.458, 4.246, 25.8], [9.198, 9.463, 23.844], [9.114, 3.864, 21.771], [0.511, 6.553, 20.655], [0.454, 7.052, 25.847], [7.808, 1.287, 16.464], [9.406, 0.995, 15.964], [9.678, 4.978, 19.983], [1.826, 6.776, 16.926], [2.554, 4.011, 17.191], [2.51, 9.442, 17.485], [5.104, 8.992, 16.512], [9.008, 6.525, 17.72], [2.064, 7.778, 20.034], [9.18, 9.498, 13.704], [1.329, 8.256, 16.877], [2.436, 0.733, 17.426], [5.647, 7.76, 17.506], [6.932, 8.334, 18.585], [7.408, 4.324, 18.402], [6.238, 6.528, 16.545], [8.972, 4.9, 18.299], [1.133, 4.818, 14.953], [9.174, 10.196, 20.047], [7.542, 0.117, 22.127], [3.758, 5.539, 15.237], [4.064, 2.872, 21.941], [3.798, 1.318, 18.322], [7.646, 0.818, 18.217], [2.316, 5.266, 16.065], [9.571, 8.522, 14.999], [2.52, 1.225, 15.842], [1.71, 8.983, 19.025], [9.225, 2.339, 20.15], [4.092, 8.082, 21.549], [6.748, 0.384, 15.516]]}, "structure_after_r2SCAN": {"cell_angstrom": [10.5, 10.5, 31.0], "elements": "O O Si O Si O O O O O Si Si O O O O O O O Si O O Si O O O O O Si O O O O Si O Si O Si O O Si O O O Si O O O Si O Si Si Si Si Si O O O O O O O O O Si Si Si Si O Si O Si O O O Hf O O O O O O O Hf Hf O O O O O Hf Hf O O O O O O Hf Hf O O Hf O Hf O O Hf Hf O Hf Hf O O Hf O Hf O O Hf O O O O O O Hf O Hf O O Hf O O O Hf O Hf Hf O O Hf Hf O Tc O O O O O O O O O Be Tc Tc O O O Tc O O O O O O O Tc Tc O Be O O O", "tags": "1110110010000111110001001100101010111010100110110100000000110000011111112122121211122221112122111121111112211221122212222121222211221112112221121111111111111111111111111111111", "positions_angstrom": [[2.144, 3.449, 11.707], [10.216, 4.701, 9.411], [2.033, 0.593, 9.38], [2.556, 7.418, 8.604], [1.309, 2.072, 11.725], [7.746, 1.703, 12.849], [2.048, 0.667, 7.777], [3.734, 3.728, 5.843], [1.585, 9.572, 9.729], [0.396, 8.59, 7.559], [4.088, 7.032, 8.254], [5.14, 9.681, 6.724], [4.251, 5.845, 7.166], [2.329, 0.98, 12.381], [4.128, 9.644, 11.598], [8.467, 4.049, 12.205], [0.144, 7.378, 9.774], [0.766, 5.675, 11.578], [7.866, 5.01, 7.454], [4.957, 4.532, 6.528], [5.914, 10.472, 7.926], [8.287, 10.456, 9.136], [1.022, 4.642, 8.417], [4.654, 8.32, 7.464], [6.615, 1.386, 10.463], [6.256, 8.899, 10.013], [7.579, 8.41, 7.755], [7.849, 2.363, 8.194], [8.951, 2.514, 12.104], [9.134, 9.117, 5.682], [10.459, 2.24, 12.615], [1.551, 3.405, 7.505], [7.257, 4.198, 9.813], [1.189, 8.236, 8.907], [6.599, 9.952, 12.342], [10.146, 6.005, 10.436], [5.372, 7.536, 12.068], [7.139, 3.821, 8.274], [3.472, 5.698, 11.68], [9.204, 5.132, 5.311], [2.156, 4.946, 11.136], [6.347, 9.361, 5.649], [3.873, 10.435, 6.051], [2.227, 4.908, 9.49], [5.607, 8.999, 11.493], [7.524, 7.031, 5.568], [6.108, 5.239, 11.705], [1.032, 1.604, 10.175], [2.306, 0.413, 6.193], [3.483, 1.001, 10.02], [7.704, 5.474, 5.906], [7.001, 9.549, 8.749], [0.225, 5.644, 5.699], [2.143, 3.384, 5.963], [7.676, 8.526, 6.129], [5.615, 3.677, 7.744], [6.231, 4.824, 5.499], [2.024, 1.841, 5.46], [4.854, 6.566, 9.621], [9.046, 2.09, 10.551], [0.423, 7.21, 5.243], [0.58, 5.734, 7.293], [1.295, 9.807, 5.528], [1.266, 4.502, 5.134], [0.193, 8.676, 5.968], [4.923, 6.235, 11.227], [7.598, 4.952, 11.181], [7.967, 1.481, 9.548], [8.607, 6.205, 10.906], [6.493, 1.05, 12.059], [4.954, 1.513, 12.347], [3.735, 0.706, 11.613], [9.638, 6.495, 23.612], [10.098, 3.833, 16.756], [7.888, 9.247, 25.386], [6.141, 7.958, 25.006], [4.268, -0.108, 21.719], [2.643, 3.975, 23.422], [4.73, 6.824, 17.975], [4.392, 1.565, 25.444], [5.883, 5.125, 19.782], [9.002, 8.896, 15.993], [6.146, 10.269, 19.85], [9.645, 2.716, 25.01], [0.89, 0.131, 23.911], [6.146, 3.966, 23.425], [0.894, 1.565, 25.439], [6.236, 2.301, 19.717], [7.915, 2.511, 21.501], [7.989, 4.988, 21.762], [9.639, 7.959, 25.004], [9.544, 8.793, 21.368], [4.386, 9.249, 25.38], [7.89, 6.807, 25.432], [0.743, 8.708, 17.714], [2.386, 10.08, 19.598], [4.288, 5.166, 21.792], [7.782, 7.876, 21.317], [7.89, 5.376, 23.906], [7.887, 1.076, 20.022], [7.44, 2.576, 16.338], [0.86, 2.601, 21.558], [6.212, 8.99, 21.374], [9.646, 6.956, 14.068], [2.644, 8.984, 21.301], [4.387, 6.809, 25.432], [4.39, 4.004, 25.378], [2.672, 3.654, 21.34], [0.894, 1.147, 20.116], [0.886, 9.25, 25.376], [4.389, 5.378, 23.906], [9.306, 8.758, 18.126], [1.119, 8.719, 15.023], [7.894, 1.563, 25.447], [4.391, 0.131, 23.918], [0.892, 4.005, 25.373], [4.274, 6.172, 19.959], [6.144, 9.217, 23.427], [2.641, 6.497, 23.608], [6.145, 2.713, 25.012], [2.643, 1.245, 23.624], [1.416, 1.155, 17.685], [6.14, 6.491, 23.616], [0.948, -0.111, 21.735], [2.638, 9.221, 23.422], [9.642, 3.97, 23.422], [2.643, 2.717, 25.008], [6.143, 1.242, 23.63], [4.561, 1.223, 20.109], [2.681, 2.132, 19.926], [9.641, 1.245, 23.626], [7.892, 0.128, 23.919], [0.813, 5.127, 21.772], [0.939, 7.814, 21.643], [9.811, 7.514, 19.684], [2.639, 7.961, 25.001], [2.573, 5.047, 19.835], [6.261, 3.854, 21.241], [0.889, 5.38, 23.9], [7.895, 4.003, 25.38], [9.634, 9.22, 23.425], [9.562, 3.686, 21.322], [0.933, 6.382, 20.204], [0.891, 6.81, 25.428], [8.038, 1.017, 16.17], [9.554, 1.08, 15.423], [10.128, 4.816, 19.47], [2.001, 6.709, 16.588], [2.952, 4.026, 16.762], [2.916, 9.302, 17.066], [5.521, 8.556, 15.95], [9.518, 6.513, 17.243], [2.458, 7.617, 19.554], [9.571, 9.537, 13.25], [1.624, 8.219, 16.463], [2.892, 0.595, 17.01], [6.079, 7.362, 16.973], [7.302, 8.021, 18.071], [7.756, 4.48, 18.012], [6.794, 6.168, 16.054], [9.355, 4.895, 17.812], [1.758, 4.866, 14.418], [9.642, 10.055, 19.748], [7.961, -0.113, 21.748], [4.24, 5.833, 15.082], [4.503, 2.658, 21.534], [4.258, 1.141, 17.924], [8.217, 0.268, 17.861], [2.748, 5.333, 15.696], [9.939, 8.534, 14.53], [3.015, 1.1, 15.438], [2.084, 8.86, 18.603], [9.649, 2.17, 19.722], [4.521, 7.871, 21.079], [6.942, 0.169, 15.223]]}, "run_times": ["melt and quench of 2 cells with the learned potential PET-MAD, 64 runs (175 atoms): 2,237 to 7,540 s each on 4 vCPUs (AMD EPYC, Intel Xeon).", "r²SCAN relaxation, 126 runs (175 atoms): 213 to 1,659 s each on 16 vCPUs (AMD EPYC, Intel Xeon).", "HSE06 single point, 3 runs (175 atoms): 982 to 1,616 s each on 16 vCPUs (AMD EPYC, Intel Xeon)."]}